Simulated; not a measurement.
{"formula": "La2Pd2GeAs", "space_group": "P-6m2", "property": "relaxed structure and formation energy", "method": {"name": "r²SCAN", "program": "dft", "known_error": "On alloys and other crystals with few anions or none in our tests, it missed measured formation enthalpies by 0.05 eV per atom and volumes by 1.5% on average. Its competing phases and elements may have used any of our builds. Put on one zero, their energies agreed within 0.13 meV per atom in nine of ten, but about one magnetic run in fifty ended in another state."}, "notes": ["A learned potential took the relaxation's first steps, and DFT finished it. No distortion of lower symmetry was looked for, except any that an order of spins or orbitals brings, so the crystal may be unstable against one.", "The hull is built from a list of measured and predicted phases of these elements, in the same method. Most of those were relaxed by a learned potential and then loosely by DFT, which in a few left the potential's cell as it was.", "In our tests the cohesive energies of 22 transition metals missed by 0.4 eV per atom on average, and a compound carries its elements' errors in proportion.", "The states at the Fermi level are averaged over about 0.1 eV.", "A label such as Pd1 counts that element's sites, in the structure's order.", "Our list of phases has no other structure of this formula, so none was compared."], "structure": {"cell": {"a": 4.371, "c": 8.28}, "sites": [["La", "2g", 0, 0, 0.2488], ["Pd", "1c", "1/3", "2/3", 0], ["Pd", "1f", "2/3", "1/3", 0.5], ["Ge", "1d", "1/3", "2/3", 0.5], ["As", "1e", "2/3", "1/3", 0]], "relaxed_in": "r²SCAN", "before_relaxation": {"source": "a calculated one from the Open Quantum Materials Database", "space_group": "P-6m2", "cell": {"a": 4.398, "c": 8.224}, "sites": [["La", "2g", 0, 0, 0.2473], ["Pd", "1c", "1/3", "2/3", 0], ["Pd", "1f", "2/3", "1/3", 0.5], ["Ge", "1d", "1/3", "2/3", 0.5], ["As", "1e", "2/3", "1/3", 0]]}}, "values": {"formation_energy_eV_per_atom": -1.201, "energy_above_hull_meV_per_atom": 23, "cohesive_energy_eV_per_atom": 5.0, "band_gap_eV": 0.0, "states_at_fermi_level_per_eV_per_atom": 0.52, "unenhanced_sommerfeld_coefficient_mJ_per_K2_per_mol_of_atoms": 1.22, "density_g_per_cm3": 7.74, "volume_Å3_per_atom": 22.83, "magnetic_order": "none", "dimensions_of_bonding": 3, "is_polar": false, "nearest_neighbours_Å": {"Pd–As": 2.52, "Pd–Ge": 2.52, "La–Pd": 3.26}, "neighbours": {"La": "6 Pd (3 at 3.26 and 3 at 3.27 Å), 3 As at 3.26 Å and 3 Ge at 3.27 Å", "Pd1": "3 As at 2.52 Å and 6 La at 3.26 Å [PdAs₃ trigonal plane]", "Pd2": "3 Ge at 2.52 Å and 6 La at 3.27 Å", "Ge": "3 Pd at 2.52 Å and 6 La at 3.27 Å", "As": "3 Pd at 2.52 Å and 6 La at 3.26 Å"}, "lowest_mixture_of_other_formulas": [{"formula": "LaAs", "space_group": "Fm-3m", "share_of_atoms": 0.333, "formation_energy_eV_per_atom": -1.838, "structure_is_from": "the Materials Project"}, {"formula": "La4Pd12Ge", "space_group": "Im-3m", "share_of_atoms": 0.258, "formation_energy_eV_per_atom": -0.857, "structure_is_by_analogy": true}, {"formula": "La2Pd3Ge3", "space_group": "Pmmn", "share_of_atoms": 0.242, "formation_energy_eV_per_atom": -0.944, "structure_is_by_analogy": true}, {"formula": "La3Pd4Ge4", "space_group": "Immm", "share_of_atoms": 0.167, "formation_energy_eV_per_atom": -0.966, "structure_is_from": "the Materials Project"}], "energy_above_that_mixture_meV_per_atom": 23}, "notes_on_the_results": {"notes": ["Through its 3 As, La shares a face with 1 La, edges with 3 Pd, and corners with 12 La (La–As–La 84 to 134°) and 3 Pd. Through its 3 As, Pd1 shares edges with 6 La, and corners with 6 La and 6 Pd (Pd–As–Pd 120°). That count leaves out Ge.", "The formation energy is relative to double hcp La, fcc Pd (ferromagnetic in r²SCAN, unlike the real metal; the moments lower that metal by about 10 meV per Pd atom), diamond Ge and black As (not its usual form).", "No lower state came from starting with parallel spins."]}, "run_times": {"relaxation_and_ground_state": ["The learned potential PET-MAD, first guess at the structure, which DFT may not use (6 atoms): 17 s on 4 vCPUs (AMD EPYC).", "r²SCAN single point, 5 runs (6 atoms): from 8 s (320 k-points, light settings) to 17 s (726 k-points) on 4 vCPUs (AMD EPYC), summing to 64 s.", "r²SCAN relaxation (6 atoms, 405 k-points, 7 steps): 23 s on 4 vCPUs (AMD EPYC).", "r²SCAN single point with band energies (6 atoms, 405 k-points, bands at 147 k-points): 23 s on 4 vCPUs (AMD EPYC).", "Together these used 8.5 vCPU-minutes."]}}